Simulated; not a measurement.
{"property": "core-level binding energies and their shifts (XPS)", "surface": "amorphous HfO₂ with 6.7 F per nm²", "species": "O (oxygen atom), adsorbed whole. It is bonded to 2 Hf and 1 O of the surface. Within the slab 1 Hf–O bond opened.", "structure_from": "r²SCAN+rVV10 in our DFT code relaxed it, after a search with a learned potential. It's the lowest structure found in which the adsorbate stays whole, and its reactions, which may lead lower, weren't searched for. In that functional it lies at -2.47 eV from the clean slab and the free adsorbate.", "series": ["Core levels after adsorption of single atoms on amorphous HfO₂ with 6.7 F per nm², changing the element", "Core levels after adsorption of OHx on amorphous HfO₂ with 6.7 F per nm², changing the number of H", "Core levels after adsorption of O on amorphous HfO₂, changing how the surface is ended"], "slab": "The slab was cut from a glass that the learned potential PET-MAD-S 1.6 quenched from the melt, and that r²SCAN+rVV10 relaxed to zero stress. Its lower part is held, and carries three split water molecules. That potential placed the water, and annealed the slab, and r²SCAN+rVV10 then chose among several forms. The top's F atoms took the places of the hydroxyls from four split water molecules. Here its cell has 56 O, 28 Hf, 8 F and 6 H in all, on 1.19 nm², which makes 0.84 of the added species per nm². This is one patch of 1.2 nm² of one glass, whose sites differ from each other and from other patches'. The clean face is metastable, as a rearranged form of a slab of 97 atoms lies about 0.3 eV lower in r²SCAN+rVV10.", "definition": "A binding energy is the energy that takes one electron out of that atom's core shell, with the other electrons relaxed and the nuclei held, as in the main line of an X-ray photoelectron spectrum (XPS). It counts from the clean face's vacuum level, with the substrate's own lines held where they are on the clean face, as spectra are aligned in practice. A measured spectrum counts from the sample's Fermi level, and so lies several eV lower, so it's the distances between the lines here, the substrate's included, that compare with one. A shift is this line less the other, so that a positive one is a higher binding energy. Its initial-state part is the change in the depth of the shell's Kohn–Sham level without a hole, and its final-state part is the rest, which is negative where the hole is better screened. Satellites, multiplets and vibrations are left out.", "method": "Plane-wave PAW DFT in VASP 6.6.1, in r²SCAN, HSE06 and PBEsol, all on that one structure, with a cutoff of 450 eV, real-space projectors, Gaussian smearing of 0.05 eV, the Γ point, and the Coulomb kernel cut off across the vacuum. The PAW files are O, Hf_sv_GW, F and H. Each energy is the difference of two self-consistent total energies, with and without the hole (ΔSCF). The hole is spherical and has no spin, and the rest of the core is frozen. The runs have no spin. The electron leaves the slab. Our own classical correction turns the thin slab, with a hole in every cell, into a thick solid with one hole. It treats the hole as a charge in a layered dielectric (after Komsa and Pasquarello, Phys. Rev. Lett. 110, 095505, 2013), whose permittivity is the slab's own answer to a field in r²SCAN. With a hole the bands' fillings are held, with few or no empty bands, so VASP's warnings of too few bands and of their order are expected. The energy is minimised until a step gains under 3 meV, or for at most 16 steps (twice, if those still gain over 30), in PBEsol from the ground state's orbitals, and then in each other functional from the last one's. That aims at the state which grows out of the ground state, though where the hole pulls an empty level down, electrons can drift into it. Charges are Bader's, from critic2, and count the hole's own. They're only a rough guide to a shift, since a hole makes its atom's basin swell, and the border between two atoms of one element moves easily. So a species' gain of Bader electrons overstates what the hole draws from the slab, most of all where its atom is bonded to the surface. A bond here is a distance within about 0.4 Å of the sum of two covalent radii.", "scale": "The calculation gives only differences, so each functional is made to match one measured line of each element, which no shift depends on: O 1s at 539.9 eV in H2O gas (as given by Ozaki et al., 2016); Hf 4f7/2 at 14.2 eV from the Fermi level in hafnium (as given by the X-Ray Data Booklet), with HSE06 made to match r²SCAN on HfCl4 gas instead. ", "known_errors": "Our lab check was on OH, water and small molecules on oxides, half of them on TiO₂. r²SCAN missed 14 measured shifts between two lines of one element in one sample by 0.30 eV on average, or 11% of their mean size (HSE06 by 0.31 eV and PBEsol by 0.29 eV), and by 1.1 at most, and had the right sign in 14 of the 14 of 0.2 eV or more. It missed 4 distances between lines of unlike elements by 0.34 eV on average, or 0.16% (HSE06 by 0.26 eV and PBEsol by 0.53 eV), and by 0.5 at most. That met our own marks. It had no case like this one, with such a species on this sort of substrate, so these values' errors may be larger. A transition metal's own line in a compound is less sure: r²SCAN missed 6 measured shifts of Ti, Cr, Fe and Co between gases by 0.45 eV on average, or 18% (HSE06 by 0.30 eV). The scale of Hf is set in a metallic crystal, and carries over to other materials less well. On such scales r²SCAN's binding energies of gases were off from measurements by -0.1 to +0.1 eV for Sn, -1.2 to -0.3 eV for Ti, -1.1 to -0.3 eV for Cr, +0.3 to +0.4 eV for Fe and +0.2 to +0.9 eV for Co (at most 0.3%), and no other element was tested. A distance between such a line and another element's has that error too, and shifts between like compounds should be surer. On the molecules by which we chose the PAW files, r²SCAN's shifts differed on average from those of all-electron PySCF, whose whole core relaxes, by 0.03 eV for O (2%; 8 molecules; 0.05 eV in the final-state part alone) and 0.04 eV for Hf (2%; 3 molecules; 0.25 eV in the final-state part alone). In tests on a few insulators and semiconductors, a line moved by 0.03 eV on average and 0.16 at most with the holes twice as far apart, at the same coverage (21 holes, in PBEsol); by 0.03 eV on average and 0.10 at most with a thicker slab (9 holes, in PBEsol); by 0.01 eV on average and 0.08 at most with a finer k-mesh (15 holes, in PBEsol); by 0.03 eV on average and 0.13 at most with a cutoff of 600 eV and exact projectors (9 holes, in r²SCAN). Between our thin slabs of one compound, the distance of the substrate's own lines from each other varies by up to about 0.4 eV (0.7 in SrTiO₃). No shift of a surface species from a free molecule was checked against measurements, and such a one also has the error of the face's vacuum level. The lines are for this coverage, and include the field of the species in the other cells. In three PBEsol tests outside metals, a quarter of the coverage moved a line by 0.14 to 0.37 eV, or 14 to 27% of the species' change to the vacuum level. A line also depends on its structure: bonds 0.02 Å shorter moved one molecule's Hf 4f by 0.22 eV.", "substrate": {"about": "Its own lines are of a hole on one atom near the clean slab's middle, which is only 7 Å under its outermost atoms, moved by their initial-state shifts to the mean of that element's atoms there.", "binding_energy_eV": {"Hf 4f7/2": {"r²SCAN": 21.88, "HSE06": 21.89, "PBEsol": 21.55}, "O 1s": {"r²SCAN": 535.63, "HSE06": 535.63, "PBEsol": 535.78}}, "standard_deviation_of_those_atoms'_levels_in_r²SCAN_eV": {"Hf": 0.26, "O": 0.31}, "electronic_permittivity_in_the_slab's_middle_in_r²SCAN": 4.3, "change_of_the_vacuum_level_from_the_clean_face's_in_r²SCAN_eV": 0.19}, "lines": [{"line": "O 1s", "atom": "O1", "which_is": "O, bonded to O and 2 Hf of the surface", "atoms_like_it_with_itself": 1, "bond_lengths_ang": {"surface O": [1.47], "surface Hf": [2.15, 2.19]}, "height_over_the_clean_face's_outermost_heavy_atom_ang": -2.3, "doubt": "Its energy was slow to settle, probably as electrons drifted into a level that the hole pulls down. So every functional's value may include some or all of that transfer, and a measured line may be split, or lie higher. ", "binding_energy_eV": {"r²SCAN": 537.73, "HSE06": 537.8, "PBEsol": 537.85}, "shifts": [{"from": "the substrate's own line", "eV": {"r²SCAN": 2.1, "HSE06": 2.17, "PBEsol": 2.07}, "initial-state_part_in_r²SCAN_eV": 1.77, "final-state_part_in_r²SCAN_eV": 0.33}, {"from": "free H2O's O bonded to 2 H", "eV": {"r²SCAN": -2.17, "HSE06": -2.1, "PBEsol": -2.05}, "initial-state_part_in_r²SCAN_eV": 1.81, "final-state_part_in_r²SCAN_eV": -3.98}], "in_r²SCAN": {"bader_charge_without_and_with_the_hole_e": [-0.66, -0.38], "species'_gain_of_bader_electrons_with_the_hole": 0.72, "correction_for_the_hole's_images_already_included_eV": 2.37}}, {"line": "Hf 4f7/2", "atom": "Hf2", "which_is": "surface Hf bonded to 5 O and F, and to O of the species", "atoms_like_it_with_itself": 2, "bond_lengths_ang": {"O": [2.06, 2.11, 2.12, 2.2, 2.27], "F": [2.25], "species O": [2.15]}, "height_over_the_clean_face's_outermost_heavy_atom_ang": -3.9, "binding_energy_eV": {"r²SCAN": 22.37, "HSE06": 22.4, "PBEsol": 22.0}, "shifts": [{"from": "the substrate's own line", "eV": {"r²SCAN": 0.48, "HSE06": 0.51, "PBEsol": 0.45}, "initial-state_part_in_r²SCAN_eV": 0.45, "final-state_part_in_r²SCAN_eV": 0.03}], "in_r²SCAN": {"bader_charge_without_and_with_the_hole_e": [2.67, 2.79], "range_of_the_like_atoms'_initial-state_shifts_from_this_one_eV": [0.0, 0.09], "correction_for_the_hole's_images_already_included_eV": 2.27}}, {"line": "O 1s", "atom": "O3", "which_is": "surface O bonded to 2 Hf, and to O of the species", "atoms_like_it_with_itself": 1, "bond_lengths_ang": {"Hf": [2.15, 2.16], "species O": [1.47]}, "height_over_the_clean_face's_outermost_heavy_atom_ang": -2.3, "doubt": "Its energy was slow to settle, probably as electrons drifted into a level that the hole pulls down. So every functional's value may include some or all of that transfer, and a measured line may be split, or lie higher. ", "binding_energy_eV": {"r²SCAN": 538.06, "HSE06": 538.15, "PBEsol": 538.17}, "shifts": [{"from": "the substrate's own line", "eV": {"r²SCAN": 2.43, "HSE06": 2.52, "PBEsol": 2.39}, "initial-state_part_in_r²SCAN_eV": 2.08, "final-state_part_in_r²SCAN_eV": 0.35}], "in_r²SCAN": {"bader_charge_without_and_with_the_hole_e": [-0.66, -0.37], "correction_for_the_hole's_images_already_included_eV": 2.37}}], "agreement_of_the_functionals": {"shifts_whose_sign_they_agree_on": 4, "shifts_whose_sign_they_disagree_on": 0, "their_mean_span": "0.10 eV, or 6% of the shifts' mean size"}, "clean_face's_top_atoms'_binding_energies_in_r²SCAN_eV": ["Hf bonded to 5 O and F, 3.2 Å deep: 22.53", "O bonded to 3 Hf, 2.7 Å deep: 535.73", "Hf bonded to 6 O and F, 3.5 Å deep: 22.35", "Hf bonded to 5 F and O, 1.8 Å deep: 23.44", "Hf bonded to 3 O and 4 F, 2.7 Å deep: 22.87", "Hf bonded to 4 O and 2 F, 3.4 Å deep: 22.77"], "structure": {"about": "In Å, with z along the outward normal. The atoms with lines are numbered, and the rest of the species and the slab's nearest atoms follow.", "cell_ang": [[11.045, 0.0, 0.0], [-0.301, 10.819, 0.0], [0.0, 0.0, 23.0]], "atoms": ["O1 0.00 0.00 0.00", "Hf2 0.71 1.30 -1.56", "O3 -1.25 -0.78 0.00", "O 2.61 2.08 -1.74", "O -0.34 3.11 -1.25", "O -1.16 0.92 -2.46", "Hf 0.33 -2.01 -0.80", "Hf -2.67 -0.32 -1.56", "O 1.18 1.30 -3.70", "F 1.56 2.06 0.38", "O 1.33 -0.82 -2.07", "O -3.25 -2.12 -0.70", "O -1.22 -2.02 -2.33", "F 1.59 -1.93 0.89", "O -0.76 -3.88 -0.43", "O -3.17 1.60 -0.93", "Hf 2.78 3.58 -0.34", "Hf -0.87 1.33 -4.58", "Hf -2.19 2.96 -2.27", "Hf 3.28 2.23 -3.64", "O -0.92 3.39 -3.92", "Hf 1.79 -0.95 -4.10", "O 1.91 4.67 -1.72", "Hf -2.34 -3.76 -1.67"]}, "run_times": ["the ground state of a slab in VASP, in PBEsol and then r²SCAN and then HSE06, with its answer to a field (98 atoms): 1,584 s on 16 vCPUs (Intel Xeon).", "a core hole of a slab in VASP, in PBEsol and then r²SCAN and then HSE06, 3 runs (98 atoms): 1,115 to 1,649 s each on 16 vCPUs (AMD EPYC, Intel Xeon)."]}